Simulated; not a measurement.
{"material": "TaB₂ on AlGaSb₂(001)", "family": "semiconductors under one contact", "design": {"semiconductor": "AlGaSb2", "face": "(001)", "contact": "TaB2"}, "name": "TaB₂ on AlGaSb₂(001)", "semiconductor": "AlGaSb2", "semiconductor_face": "(001)", "contact": "TaB2", "contact_structure": "AlB₂ type", "contact_space_group": "P6/mmm", "spin": "none, so any magnetic order is left out", "terminating_element": null, "segregated_element": null, "method": "Periodic cells of alternating semiconductor and contact, each with two interfaces and its own orientation of the contact, which takes the strain. The learned potential PET-MAD chose each cell's endings and arrangement. Our DFT code then relaxed all but the semiconductor's middle in r²SCAN (PAW, 480 eV). A barrier joins r²SCAN's Fermi level to the bulk's HSE06 band edges through the electrostatic potential in that middle, with spin–orbit coupling in the valence edge. It and the interface energy are means of the cell's two interfaces. The interface energy is against the bulk semiconductor and the strained contact, whose strain energy is the learned potential's, at the chemical potentials given, which are in the middle of any range that is left free, and against the pure element for any added atoms. That with no reservoir has each cell at the potentials that favour it least, of those that the two crystals allow with the difference between the two mixed elements held as given. A relaxation has settled once its forces are under 0.12 eV/Å and the next step promises under 0.03 eV, or once they are under 0.35 eV/Å and two steps have gained under 0.03 eV.", "check_against_measurements": {"summary": "The calculated electron barriers were compared with 84 published values, for cleanly laid metals and a few silicides on 16 semiconductors, and their difference between two semiconductors under one contact was 0.42 eV off (root mean square), or 0.38 eV without two partly finished cases. Diamond, SiC, GaN and ZnO were then set aside, as their barriers had been 0.6 to 1.2 eV off in separate checks of changing the contact, and on the other eleven it was 0.30 eV off, against 0.58 eV for predicting none, with barriers that were 0.16 eV too low on average, and nearly 0.4 eV on ZnS, ZnTe and CdTe. The difference between two contacts on one III–V crystal was worse than predicting none, and so was that between two nitrides or other such compounds on Si or Ge. On Ge, counting a later comparison, six of the seven contacts that were calculated under 0.35 eV measure 0.49 to 0.60. The ordered alloys, InAs, GaSb, AlSb, AlP, BP, BAs, BeTe, CdSe, the polar faces of CdS, compound contacts on any of these but Si and Ge, hole barriers, interface energies and the effect of changing the face are unchecked.", "properties": {"electron barrier": {"bar": "missed, with an error in a change of 0.42 eV, against a bar of 0.40 and 1.50 for predicting no change, once two partly finished cases are counted", "least_change_taken_as_resolved": "0.45 eV"}}, "failed": {"a barrier's change between two contacts on one III–V crystal": "an error in a change of 0.22 eV, against a bar of 0.40 and 0.17 for predicting no change", "a barrier's change between two nitrides or other such compounds on Si or Ge": "an error in a change of 0.36 eV, against a bar of 0.40 and 0.26 for predicting no change"}}, "notes": ["every interface is clean and at 0 K; the search lets the outer 3 to 4 Å of each crystal mix, which for a reactive metal can take up most or all of the contact, as that may be only 11 Å thick", "the search is short and can miss the lowest arrangement, and the barriers have no image lowering or band bending", "the k-mesh is shifted to leave out the zone's centre, so states at a band's very edge aren't sampled; a negative barrier means that the Fermi level lies in the band, and its size is rough", "VASP supplied the band edges' small steps from the k-mesh to the true extrema, and the spin–orbit shift", "the two mixed elements' chemical potentials differ as the energies of formation of AlSb and GaSb do, or as nearly as the contact allows", "AlGaSb₂ is an ordered crystal, which stands for the alloy with equal parts", "a parent compound's calculated gap is 0.2 to 0.4 eV too narrow, so this crystal's is probably narrower than the real alloy's"], "caution": "Some of these results are doubtful; see the notes after them.", "electron_barrier_eV": 0.55, "hole_barrier_eV": 0.3, "hse06_band_gap_eV": 0.85, "interface_energy_J_per_m2": 1.42, "interface_energy_with_no_reservoir_J_per_m2": 2.39, "values_are": "means over the cells", "cells_without_a_result": 0, "barrier_standard_error_eV": 0.17, "barrier_standard_error_is": "from these cells' scatter", "chemical_potentials_against_the_elements_eV": {"Al": -0.3, "Ga": -0.23, "Sb": -0.23, "Ta": -1.02, "B": -0.51}, "cells": [{"contact_face": "(0001)", "contact_strains_percent": [-0.3, -4.0], "area_angstrom2": 95.0, "formula": "Al20B96Ga21Sb45Ta60", "electron_barrier_eV": 0.38, "hole_barrier_eV": 0.47, "interface_energy_J_per_m2": 1.28, "rough_electron_barriers_at_the_semiconductors_upper_and_lower_faces_from_the_field_in_its_middle_eV": [0.3, 0.47], "k_mesh": [4, 2, 1], "largest_force_eV_per_angstrom": 0.089, "relaxation_settled": true, "thickest_mixed_layer_angstrom": 0.0, "contact_atoms": 156, "contact_atoms_over_3.6_angstrom_from_the_semiconductors": 132, "structure_from_the_learned_potential": {"lattice_angstrom": [[4.358, 4.358, 0.0], [-13.075, 8.716, 0.0], [0.962, 0.875, 41.495]], "species": ["B", "B", "B", "B", "B", "B", "B", "B", "B", "B", "B", "B", "B", "B", "B", "B", "B", "B", "B", "B", "B", "B", "B", "B", "Ta", "Ta", "Ta", "Ta", "Ta", "Ta", "Ta", "Ta", "Ta", "Ta", "Ta", "Ta", "Al", "Ga", "Al", "Al", "Al", "Sb", "Al", "Sb", "Sb", "Sb", "Sb", "Sb", "Sb", "Sb", "Sb", "Ga", "Ga", "Ga", "Ga", "Ga", "Sb", "Sb", "Sb", "Sb", "Sb", "Al", "Al", "Al", "Al", "Al", "Sb", "Sb", "Sb", "Sb", "Sb", "Ga", "Ga", "Ga", "Ga", "Ga", "Sb", "Sb", "Sb", "Sb", "Sb", "Al", "Al", "Al", "Al", "Al", "Sb", "Sb", "Sb", "Sb", "Sb", "Ga", "Ga", "Ga", "Ga", "Ga", "Sb", "Sb", "Sb", "Sb", "Sb", "Al", "Al", "Al", "Al", "Al", "Sb", "Sb", "Sb", "Sb", "Sb", "Ga", "Sb", "Sb", "Sb", "Sb", "Ga", "Ga", "Ga", "Sb", "Sb", "Ga", "Ta", "Ta", "Ta", "Ta", "Ta", "Ta", "Ta", "Ta", "Ta", "Ta", "Ta", "Ta", "B", "B", "B", "B", "B", "B", "B", "B", "B", "B", "B", "B", "B", "B", "B", "B", "B", "B", "B", "B", "B", "B", "B", "B", "Ta", "Ta", "Ta", "Ta", "Ta", "Ta", "Ta", "Ta", "Ta", "Ta", "Ta", "Ta", "B", "B", "B", "B", "B", "B", "B", "B", "B", "B", "B", "B", "B", "B", "B", "B", "B", "B", "B", "B", "B", "B", "B", "B", "Ta", "Ta", "Ta", "Ta", "Ta", "Ta", "Ta", "Ta", "Ta", "Ta", "Ta", "Ta", "B", "B", "B", "B", "B", "B", "B", "B", "B", "B", "B", "B", "B", "B", "B", "B", "B", "B", "B", "B", "B", "B", "B", "B", "Ta", "Ta", "Ta", "Ta", "Ta", "Ta", "Ta", "Ta", "Ta", "Ta", "Ta", "Ta"], "cartesian_positions_angstrom": [[-8.514, 7.706, -15.639], [-7.301, 6.486, -15.633], [-6.338, 9.886, -15.628], [-9.221, 10.614, -15.625], [-5.124, 8.668, -15.623], [-10.209, 7.227, -15.622], [-5.606, 6.971, -15.617], [-8.021, 9.407, -15.622], [-10.922, 10.129, -15.616], [-8.739, 12.309, -15.616], [-0.764, 2.152, -15.609], [-11.409, 8.437, -15.614], [3.109, 4.81, -15.609], [0.937, 2.634, -15.607], [-3.423, 9.152, -15.609], [-4.399, 5.764, -15.603], [-3.671, 2.858, -15.6], [1.424, 4.325, -15.602], [-1.488, 5.04, -15.594], [-2.217, 7.946, -15.59], [-1.974, 3.354, -15.588], [-2.704, 6.249, -15.589], [0.211, 5.528, -15.584], [-4.889, 4.072, -15.579], [-4.656, 10.37, -14.081], [-6.836, 8.177, -14.076], [0.452, 0.935, -14.07], [2.66, 3.095, -14.062], [-9.704, 8.932, -14.026], [-3.207, 4.542, -14.014], [-3.914, 7.462, -14.019], [-1.014, 6.726, -14.002], [-0.253, 3.839, -13.988], [-6.106, 5.31, -13.981], [-2.443, 1.664, -13.977], [-7.529, 11.101, -13.986], [-7.62, 6.732, -11.875], [-1.632, 4.898, -11.85], [-0.644, 2.119, -11.807], [-4.388, 5.81, -11.782], [-3.755, 2.846, -11.779], [-6.18, 9.603, -11.757], [-9.114, 10.736, -11.768], [-11.439, 8.689, -11.718], [1.67, 4.196, -11.697], [-2.3, 8.028, -11.656], [-4.965, 6.489, -9.177], [-7.896, 6.563, -9.188], [0.72, 6.596, -9.129], [-0.657, 2.165, -9.115], [-9.595, 10.843, -9.129], [-8.674, 8.788, -7.778], [-4.358, 4.356, -7.67], [-4.33, 8.722, -7.759], [-0.029, -0.119, -7.758], [0.006, 4.368, -7.72], [-10.896, 8.716, -6.152], [-6.537, 4.358, -6.152], [-6.537, 8.716, -6.152], [2.179, 4.358, -6.152], [-2.179, 4.358, -6.152], [-6.537, 10.896, -4.608], [-2.179, 6.537, -4.608], [-6.537, 6.537, -4.608], [-10.896, 10.896, -4.608], [-2.179, 2.179, -4.608], [-8.716, 6.537, -3.064], [0.0, 6.537, -3.064], [-4.358, 6.537, -3.064], [-8.716, 10.896, -3.064], [0.0, 2.179, -3.064], [-8.716, 8.716, -1.532], [-4.358, 4.358, -1.532], [-4.358, 8.716, -1.532], [0.0, 0.0, -1.532], [0.0, 4.358, -1.532], [-10.896, 8.716, 0.0], [-6.537, 4.358, 0.0], [-6.537, 8.716, 0.0], [2.179, 4.358, 0.0], [-2.179, 4.358, 0.0], [-6.537, 10.896, 1.544], [-2.179, 6.537, 1.544], [-6.537, 6.537, 1.544], [-10.896, 10.896, 1.544], [-2.179, 2.179, 1.544], [-8.716, 6.537, 3.088], [0.0, 6.537, 3.088], [-4.358, 6.537, 3.088], [-8.716, 10.896, 3.088], [0.0, 2.179, 3.088], [-8.716, 8.716, 4.62], [-4.358, 4.358, 4.62], [-4.358, 8.716, 4.62], [0.0, 0.0, 4.62], [0.0, 4.358, 4.62], [-10.896, 8.716, 6.152], [-6.537, 4.358, 6.152], [-6.537, 8.716, 6.152], [2.179, 4.358, 6.152], [-2.179, 4.358, 6.152], [-6.498, 10.91, 7.737], [-2.188, 6.559, 7.636], [-6.604, 6.557, 7.798], [-10.882, 10.891, 7.774], [-2.106, 2.15, 7.65], [0.019, 6.094, 8.964], [-8.662, 11.604, 9.194], [-8.776, 5.832, 9.226], [-0.016, 1.455, 9.215], [-4.304, 6.967, 9.256], [-4.238, 4.279, 9.724], [-10.504, 9.144, 11.795], [-7.321, 8.491, 11.825], [1.841, 3.707, 11.835], [-2.535, 3.665, 11.882], [-8.281, 11.429, 11.897], [-4.811, 10.361, 11.913], [-0.355, 1.465, 11.919], [-5.942, 4.765, 11.943], [-0.521, 5.851, 11.98], [-4.132, 7.27, 12.0], [-8.744, 9.784, 14.113], [1.398, 1.822, 14.118], [3.584, 3.992, 14.13], [-4.417, 3.272, 14.153], [-10.935, 7.59, 14.135], [-5.809, 9.048, 14.161], [-8.009, 6.889, 14.187], [-2.966, 8.32, 14.22], [-2.247, 5.436, 14.226], [-1.499, 2.535, 14.222], [-5.112, 6.157, 14.242], [0.68, 4.715, 14.252], [-10.452, 9.306, 15.719], [-9.964, 10.996, 15.722], [-12.14, 8.818, 15.724], [-7.058, 10.268, 15.736], [-9.239, 8.097, 15.736], [-8.273, 11.481, 15.731], [-7.545, 8.587, 15.75], [-5.365, 10.76, 15.753], [-0.273, 1.312, 15.758], [1.905, 3.488, 15.76], [1.162, 6.408, 15.781], [2.387, 5.188, 15.771], [0.205, 3.006, 15.772], [-6.337, 7.377, 15.786], [-4.157, 9.552, 15.787], [-1.018, 4.224, 15.787], [-2.715, 3.736, 15.791], [-0.534, 5.927, 15.792], [-6.825, 5.675, 15.793], [-1.742, 7.132, 15.798], [-5.617, 4.461, 15.8], [-3.925, 4.943, 15.805], [-4.645, 7.857, 15.808], [-3.436, 6.644, 15.819], [-4.401, 3.251, 17.455], [-1.491, 2.52, 17.436], [-2.22, 5.428, 17.447], [0.692, 4.702, 17.432], [3.599, 3.972, 17.42], [-10.936, 7.613, 17.409], [-8.035, 6.894, 17.434], [1.421, 1.793, 17.418], [-8.759, 9.791, 17.413], [-5.858, 9.071, 17.437], [-2.948, 8.342, 17.458], [-5.133, 6.157, 17.455], [-3.916, 4.949, 19.143], [-1.007, 4.219, 19.135], [-1.739, 7.126, 19.142], [1.172, 6.398, 19.137], [-0.281, 1.315, 19.125], [-10.454, 9.308, 19.121], [-7.554, 8.587, 19.128], [1.898, 3.495, 19.125], [-8.274, 11.489, 19.121], [-5.374, 10.767, 19.127], [-6.827, 5.68, 19.139], [-4.647, 7.858, 19.138], [-2.699, 3.733, 19.139], [0.207, 3.006, 19.127], [-0.521, 5.909, 19.138], [2.386, 5.185, 19.128], [-12.142, 8.819, 19.122], [-9.243, 8.097, 19.125], [-6.34, 7.372, 19.136], [-9.964, 10.998, 19.122], [-7.064, 10.278, 19.125], [-4.161, 9.552, 19.135], [-5.611, 4.463, 19.145], [-3.431, 6.641, 19.142], [-4.398, 3.25, 20.828], [-1.49, 2.524, 20.829], [-2.219, 5.43, 20.831], [0.688, 4.703, 20.829], [3.593, 3.979, 20.819], [-10.938, 7.614, 20.824], [-8.034, 6.888, 20.824], [1.414, 1.801, 20.819], [-8.759, 9.793, 20.82], [-5.855, 9.067, 20.823], [-2.948, 8.337, 20.827], [-5.127, 6.158, 20.831], [-3.917, 4.946, 22.524], [-1.011, 4.224, 22.525], [-1.739, 7.127, 22.526], [1.167, 6.403, 22.524], [-0.283, 1.32, 22.521], [-10.454, 9.313, 22.517], [-7.55, 8.583, 22.519], [1.896, 3.499, 22.522], [-8.277, 11.49, 22.518], [-5.37, 10.76, 22.515], [-6.824, 5.674, 22.522], [-4.644, 7.854, 22.522], [-2.704, 3.735, 22.525], [0.205, 3.01, 22.524], [-0.524, 5.915, 22.527], [2.383, 5.19, 22.522], [-12.146, 8.825, 22.518], [-9.24, 8.097, 22.517], [-6.337, 7.367, 22.521], [-9.967, 11.003, 22.52], [-7.063, 10.274, 22.517], [-4.156, 9.545, 22.52], [-5.609, 4.458, 22.524], [-3.429, 6.639, 22.524], [-4.401, 3.251, 24.23], [-1.496, 2.53, 24.218], [-2.224, 5.428, 24.222], [0.686, 4.712, 24.222], [3.593, 3.986, 24.221], [-10.934, 7.616, 24.205], [-8.036, 6.879, 24.214], [1.412, 1.805, 24.222], [-8.758, 9.794, 24.219], [-5.852, 9.063, 24.214], [-2.944, 8.332, 24.225], [-5.126, 6.15, 24.216]]}, "structure_relaxed_in_r2scan": {"lattice_angstrom": [[4.358, 4.358, 0.0], [-13.075, 8.716, 0.0], [0.944, 0.892, 41.498]], "species": ["B", "B", "B", "B", "B", "B", "B", "B", "B", "B", "B", "B", "B", "B", "B", "B", "B", "B", "B", "B", "B", "B", "B", "B", "Ta", "Ta", "Ta", "Ta", "Ta", "Ta", "Ta", "Ta", "Ta", "Ta", "Ta", "Ta", "Al", "Ga", "Al", "Al", "Al", "Sb", "Al", "Sb", "Sb", "Sb", "Sb", "Sb", "Sb", "Sb", "Sb", "Ga", "Ga", "Ga", "Ga", "Ga", "Sb", "Sb", "Sb", "Sb", "Sb", "Al", "Al", "Al", "Al", "Al", "Sb", "Sb", "Sb", "Sb", "Sb", "Ga", "Ga", "Ga", "Ga", "Ga", "Sb", "Sb", "Sb", "Sb", "Sb", "Al", "Al", "Al", "Al", "Al", "Sb", "Sb", "Sb", "Sb", "Sb", "Ga", "Ga", "Ga", "Ga", "Ga", "Sb", "Sb", "Sb", "Sb", "Sb", "Al", "Al", "Al", "Al", "Al", "Sb", "Sb", "Sb", "Sb", "Sb", "Ga", "Sb", "Sb", "Sb", "Sb", "Ga", "Ga", "Ga", "Sb", "Sb", "Ga", "Ta", "Ta", "Ta", "Ta", "Ta", "Ta", "Ta", "Ta", "Ta", "Ta", "Ta", "Ta", "B", "B", "B", "B", "B", "B", "B", "B", "B", "B", "B", "B", "B", "B", "B", "B", "B", "B", "B", "B", "B", "B", "B", "B", "Ta", "Ta", "Ta", "Ta", "Ta", "Ta", "Ta", "Ta", "Ta", "Ta", "Ta", "Ta", "B", "B", "B", "B", "B", "B", "B", "B", "B", "B", "B", "B", "B", "B", "B", "B", "B", "B", "B", "B", "B", "B", "B", "B", "Ta", "Ta", "Ta", "Ta", "Ta", "Ta", "Ta", "Ta", "Ta", "Ta", "Ta", "Ta", "B", "B", "B", "B", "B", "B", "B", "B", "B", "B", "B", "B", "B", "B", "B", "B", "B", "B", "B", "B", "B", "B", "B", "B", "Ta", "Ta", "Ta", "Ta", "Ta", "Ta", "Ta", "Ta", "Ta", "Ta", "Ta", "Ta"], "cartesian_positions_angstrom": [[-8.49, 7.683, -15.614], [-7.288, 6.473, -15.611], [-6.315, 9.862, -15.616], [-9.204, 10.584, -15.606], [-5.112, 8.65, -15.608], [-10.19, 7.205, -15.602], [-5.594, 6.958, -15.598], [-8.006, 9.381, -15.6], [-10.907, 10.108, -15.611], [-8.729, 12.292, -15.607], [-0.748, 2.13, -15.599], [-11.387, 8.413, -15.605], [3.133, 4.789, -15.6], [0.957, 2.604, -15.608], [-3.41, 9.138, -15.595], [-4.393, 5.753, -15.604], [-3.657, 2.846, -15.59], [1.436, 4.304, -15.601], [-1.478, 5.025, -15.59], [-2.208, 7.931, -15.603], [-1.955, 3.331, -15.582], [-2.688, 6.233, -15.6], [0.233, 5.507, -15.584], [-4.87, 4.057, -15.597], [-4.644, 10.344, -14.017], [-6.802, 8.162, -14.009], [0.481, 0.917, -14.012], [2.659, 3.092, -14.019], [-9.71, 8.908, -13.955], [-3.193, 4.539, -14.003], [-3.874, 7.434, -13.974], [-0.996, 6.716, -13.978], [-0.24, 3.818, -13.951], [-6.091, 5.275, -13.953], [-2.427, 1.637, -13.929], [-7.519, 11.084, -13.956], [-7.884, 7.001, -11.827], [-1.64, 4.986, -11.811], [-0.636, 2.095, -11.774], [-4.462, 5.897, -11.765], [-3.714, 2.833, -11.77], [-6.132, 9.596, -11.689], [-9.124, 10.671, -11.742], [-11.418, 8.582, -11.644], [1.66, 4.155, -11.662], [-2.318, 8.022, -11.618], [-4.982, 6.497, -9.153], [-7.899, 6.594, -9.166], [0.696, 6.602, -9.134], [-0.71, 2.161, -9.092], [-9.639, 10.829, -9.13], [-8.68, 8.803, -7.746], [-4.355, 4.362, -7.651], [-4.336, 8.735, -7.756], [-0.03, -0.138, -7.762], [-0.0, 4.363, -7.721], [-10.896, 8.716, -6.152], [-6.537, 4.358, -6.152], [-6.537, 8.716, -6.152], [2.179, 4.358, -6.152], [-2.179, 4.358, -6.152], [-6.537, 10.896, -4.608], [-2.179, 6.537, -4.608], [-6.537, 6.537, -4.608], [-10.896, 10.896, -4.608], [-2.179, 2.179, -4.608], [-8.716, 6.537, -3.064], [0.0, 6.537, -3.064], [-4.358, 6.537, -3.064], [-8.716, 10.896, -3.064], [0.0, 2.179, -3.064], [-8.716, 8.716, -1.532], [-4.358, 4.358, -1.532], [-4.358, 8.716, -1.532], [0.0, 0.0, -1.532], [0.0, 4.358, -1.532], [-10.896, 8.716, 0.0], [-6.537, 4.358, 0.0], [-6.537, 8.716, 0.0], [2.179, 4.358, 0.0], [-2.179, 4.358, 0.0], [-6.537, 10.896, 1.544], [-2.179, 6.537, 1.544], [-6.537, 6.537, 1.544], [-10.896, 10.896, 1.544], [-2.179, 2.179, 1.544], [-8.716, 6.537, 3.088], [0.0, 6.537, 3.088], [-4.358, 6.537, 3.088], [-8.716, 10.896, 3.088], [0.0, 2.179, 3.088], [-8.716, 8.716, 4.62], [-4.358, 4.358, 4.62], [-4.358, 8.716, 4.62], [0.0, 0.0, 4.62], [0.0, 4.358, 4.62], [-10.896, 8.716, 6.152], [-6.537, 4.358, 6.152], [-6.537, 8.716, 6.152], [2.179, 4.358, 6.152], [-2.179, 4.358, 6.152], [-6.494, 10.907, 7.72], [-2.179, 6.561, 7.633], [-6.609, 6.554, 7.816], [-10.889, 10.887, 7.783], [-2.114, 2.153, 7.64], [0.023, 6.074, 8.955], [-8.663, 11.582, 9.218], [-8.8, 5.838, 9.255], [-0.032, 1.428, 9.245], [-4.28, 6.948, 9.267], [-4.234, 4.259, 9.695], [-10.461, 9.124, 11.758], [-7.264, 8.394, 11.784], [1.821, 3.691, 11.812], [-2.561, 3.655, 11.88], [-8.273, 11.418, 11.915], [-4.852, 10.393, 11.909], [-0.345, 1.463, 11.951], [-5.961, 4.752, 11.9], [-0.612, 5.85, 11.978], [-4.129, 7.273, 11.992], [-8.748, 9.777, 14.064], [1.407, 1.815, 14.074], [3.57, 3.988, 14.089], [-4.41, 3.262, 14.129], [-10.934, 7.599, 14.099], [-5.819, 9.06, 14.116], [-8.017, 6.898, 14.138], [-2.971, 8.333, 14.176], [-2.252, 5.422, 14.227], [-1.503, 2.53, 14.209], [-5.124, 6.152, 14.18], [0.678, 4.712, 14.229], [-10.449, 9.298, 15.728], [-9.965, 10.996, 15.728], [-12.143, 8.814, 15.725], [-7.063, 10.27, 15.736], [-9.244, 8.098, 15.74], [-8.266, 11.476, 15.728], [-7.546, 8.585, 15.748], [-5.365, 10.76, 15.753], [-0.268, 1.3, 15.76], [1.912, 3.482, 15.765], [1.168, 6.398, 15.798], [2.384, 5.184, 15.776], [0.204, 3.003, 15.777], [-6.344, 7.38, 15.772], [-4.163, 9.555, 15.776], [-1.012, 4.215, 15.806], [-2.724, 3.739, 15.802], [-0.542, 5.927, 15.801], [-6.829, 5.679, 15.781], [-1.745, 7.134, 15.787], [-5.626, 4.469, 15.794], [-3.934, 4.946, 15.796], [-4.65, 7.861, 15.788], [-3.451, 6.652, 15.811], [-4.404, 3.255, 17.496], [-1.493, 2.522, 17.486], [-2.226, 5.434, 17.495], [0.683, 4.701, 17.489], [3.593, 3.971, 17.475], [-10.935, 7.609, 17.467], [-8.035, 6.891, 17.482], [1.414, 1.795, 17.473], [-8.76, 9.79, 17.465], [-5.86, 9.069, 17.481], [-2.953, 8.342, 17.504], [-5.137, 6.161, 17.499], [-3.917, 4.948, 19.156], [-1.009, 4.218, 19.152], [-1.739, 7.128, 19.156], [1.17, 6.398, 19.153], [-0.281, 1.312, 19.144], [-10.453, 9.304, 19.136], [-7.55, 8.583, 19.141], [1.898, 3.492, 19.146], [-8.274, 11.486, 19.14], [-5.374, 10.761, 19.142], [-6.827, 5.678, 19.153], [-4.647, 7.858, 19.157], [-2.707, 3.734, 19.156], [0.202, 3.006, 19.15], [-0.529, 5.914, 19.156], [2.381, 5.185, 19.15], [-12.147, 8.819, 19.136], [-9.248, 8.097, 19.143], [-6.344, 7.373, 19.15], [-9.969, 10.997, 19.139], [-7.068, 10.277, 19.143], [-4.166, 9.552, 19.15], [-5.616, 4.464, 19.156], [-3.436, 6.644, 19.157], [-4.402, 3.25, 20.838], [-1.497, 2.528, 20.832], [-2.221, 5.432, 20.838], [0.682, 4.706, 20.832], [3.587, 3.979, 20.831], [-10.937, 7.612, 20.83], [-8.037, 6.889, 20.832], [1.41, 1.8, 20.826], [-8.759, 9.786, 20.823], [-5.857, 9.066, 20.834], [-2.948, 8.337, 20.832], [-5.129, 6.155, 20.83], [-3.918, 4.946, 22.521], [-1.011, 4.222, 22.524], [-1.738, 7.125, 22.521], [1.168, 6.4, 22.52], [-0.284, 1.318, 22.513], [-10.452, 9.306, 22.515], [-7.549, 8.578, 22.514], [1.896, 3.496, 22.514], [-8.274, 11.485, 22.513], [-5.369, 10.757, 22.513], [-6.823, 5.672, 22.516], [-4.644, 7.851, 22.515], [-2.709, 3.736, 22.52], [0.198, 3.012, 22.516], [-0.53, 5.916, 22.523], [2.375, 5.191, 22.518], [-12.151, 8.823, 22.512], [-9.247, 8.095, 22.514], [-6.342, 7.366, 22.518], [-9.971, 11.001, 22.512], [-7.069, 10.274, 22.513], [-4.163, 9.546, 22.513], [-5.616, 4.462, 22.522], [-3.437, 6.641, 22.52], [-4.403, 3.249, 24.196], [-1.498, 2.528, 24.187], [-2.226, 5.427, 24.196], [0.683, 4.708, 24.194], [3.59, 3.981, 24.179], [-10.938, 7.609, 24.18], [-8.038, 6.88, 24.181], [1.41, 1.8, 24.178], [-8.759, 9.787, 24.182], [-5.856, 9.063, 24.179], [-2.952, 8.338, 24.186], [-5.131, 6.156, 24.191]]}}, {"contact_face": "(10-10)", "contact_strains_percent": [5.1, -1.8], "area_angstrom2": 95.0, "formula": "Al25B90Ga24Sb46Ta54", "electron_barrier_eV": 0.72, "hole_barrier_eV": 0.13, "interface_energy_J_per_m2": 1.55, "k_mesh": [4, 4, 1], "largest_force_eV_per_angstrom": 0.116, "relaxation_settled": true, "thickest_mixed_layer_angstrom": 0.0, "contact_atoms": 144, "contact_atoms_over_3.6_angstrom_from_the_semiconductors": 107, "structure_from_the_learned_potential": {"lattice_angstrom": [[4.358, 8.716, 0.0], [-8.716, 4.358, 0.0], [-3.573, -0.572, 43.496]], "species": ["Ta", "Ta", "Ta", "Ta", "Ta", "Ta", "Ta", "Ta", "Ta", "B", "B", "B", "B", "B", "B", "B", "B", "B", "B", "B", "B", "B", "B", "B", "B", "B", "B", "Ta", "Ta", "Ta", "Ta", "Ta", "Ta", "Ta", "Ta", "Ta", "Ga", "Ga", "Ga", "Sb", "Sb", "Ga", "Sb", "Sb", "Sb", "Sb", "Al", "Al", "Al", "Al", "Al", "Sb", "Sb", "Sb", "Sb", "Sb", "Ga", "Ga", "Ga", "Ga", "Ga", "Sb", "Sb", "Sb", "Sb", "Sb", "Al", "Al", "Al", "Al", "Al", "Sb", "Sb", "Sb", "Sb", "Sb", "Ga", "Ga", "Ga", "Ga", "Ga", "Sb", "Sb", "Sb", "Sb", "Sb", "Al", "Al", "Al", "Al", "Al", "Sb", "Sb", "Sb", "Sb", "Sb", "Ga", "Ga", "Ga", "Ga", "Ga", "Sb", "Sb", "Sb", "Sb", "Sb", "Al", "Al", "Al", "Al", "Al", "Sb", "Sb", "Sb", "Sb", "Sb", "Ga", "Ga", "Ga", "Ga", "Ga", "Sb", "Sb", "Sb", "Sb", "Sb", "Al", "Al", "Al", "Al", "Al", "Ta", "Ta", "Ta", "Ta", "Ta", "Ta", "Ta", "Ta", "Ta", "B", "B", "B", "B", "B", "B", "B", "B", "B", "B", "B", "B", "B", "B", "B", "B", "B", "B", "Ta", "Ta", "Ta", "Ta", "Ta", "Ta", "Ta", "Ta", "Ta", "B", "B", "B", "B", "B", "B", "B", "B", "B", "B", "B", "B", "B", "B", "B", "B", "B", "B", "Ta", "Ta", "Ta", "Ta", "Ta", "Ta", "Ta", "Ta", "Ta", "B", "B", "B", "B", "B", "B", "B", "B", "B", "B", "B", "B", "B", "B", "B", "B", "B", "B", "Ta", "Ta", "Ta", "Ta", "Ta", "Ta", "Ta", "Ta", "Ta", "B", "B", "B", "B", "B", "B", "B", "B", "B", "B", "B", "B", "B", "B", "B", "B", "B", "B"], "cartesian_positions_angstrom": [[-3.511, 10.298, -17.816], [-4.96, 7.414, -17.807], [-2.046, 5.958, -17.796], [-0.596, 8.845, -17.796], [0.851, 4.506, -17.788], [-6.416, 4.505, -17.793], [2.286, 7.396, -17.784], [-3.51, 3.047, -17.781], [-0.604, 1.592, -17.769], [-1.336, 11.039, -16.927], [-2.785, 8.129, -16.925], [-4.232, 5.231, -16.92], [-4.252, 12.491, -16.91], [-1.324, 3.772, -16.894], [-7.139, 6.686, -16.9], [-5.685, 9.579, -16.889], [1.572, 9.584, -16.878], [0.122, 6.676, -16.871], [-2.056, 9.579, -16.048], [-3.512, 6.687, -16.041], [-6.405, 8.138, -16.007], [-0.597, 5.238, -15.988], [-4.946, 11.016, -15.979], [-4.977, 3.787, -15.969], [-7.855, 5.224, -15.963], [0.843, 8.127, -15.937], [-2.064, 2.314, -15.92], [-2.787, 11.742, -15.28], [-5.663, 5.972, -15.253], [-2.782, 4.514, -15.243], [0.079, 10.33, -15.214], [0.12, 3.048, -15.209], [-4.192, 8.844, -15.212], [3.016, 8.811, -15.195], [-1.368, 7.427, -15.2], [1.6, 5.956, -15.165], [-8.044, 5.152, -13.664], [-4.853, 3.765, -13.596], [0.579, 8.336, -13.519], [-6.382, 8.12, -13.384], [-0.638, 5.183, -13.315], [-2.15, 2.22, -13.319], [-3.433, 6.61, -13.284], [-2.271, 9.884, -13.218], [2.734, 7.223, -12.744], [-6.425, 4.754, -11.639], [-2.212, 2.947, -10.858], [-2.277, 5.599, -10.716], [-2.244, 10.983, -10.654], [-6.469, 7.336, -10.511], [2.172, 5.729, -10.489], [-0.064, 2.264, -9.325], [-4.305, 2.153, -9.319], [-0.099, 6.508, -9.318], [-4.289, 6.575, -9.156], [-4.384, 10.85, -9.116], [-4.385, 4.324, -7.71], [-4.319, 8.7, -7.606], [-0.009, 0.068, -7.721], [-0.019, 4.382, -7.699], [0.003, 8.694, -7.74], [-6.537, 4.358, -6.152], [2.179, 4.358, -6.152], [2.179, 8.716, -6.152], [-2.179, 4.358, -6.152], [-2.179, 8.716, -6.152], [-2.179, 10.896, -4.608], [-6.537, 6.537, -4.608], [2.179, 6.537, -4.608], [-2.179, 2.179, -4.608], [-2.179, 6.537, -4.608], [-4.358, 2.179, -3.064], [-4.358, 6.537, -3.064], [-4.358, 10.896, -3.064], [0.0, 2.179, -3.064], [0.0, 6.537, -3.064], [-4.358, 4.358, -1.532], [-4.358, 8.716, -1.532], [0.0, 0.0, -1.532], [0.0, 4.358, -1.532], [0.0, 8.716, -1.532], [-6.537, 4.358, 0.0], [2.179, 4.358, 0.0], [2.179, 8.716, 0.0], [-2.179, 4.358, 0.0], [-2.179, 8.716, 0.0], [-2.179, 10.896, 1.544], [-6.537, 6.537, 1.544], [2.179, 6.537, 1.544], [-2.179, 2.179, 1.544], [-2.179, 6.537, 1.544], [-4.358, 2.179, 3.088], [-4.358, 6.537, 3.088], [-4.358, 10.896, 3.088], [0.0, 2.179, 3.088], [0.0, 6.537, 3.088], [-4.358, 4.358, 4.62], [-4.358, 8.716, 4.62], [0.0, 0.0, 4.62], [0.0, 4.358, 4.62], [0.0, 8.716, 4.62], [-6.537, 4.358, 6.152], [2.179, 4.358, 6.152], [2.179, 8.716, 6.152], [-2.179, 4.358, 6.152], [-2.179, 8.716, 6.152], [-2.122, 10.888, 7.637], [-6.545, 6.574, 7.696], [2.15, 6.564, 7.741], [-2.149, 2.159, 7.749], [-2.204, 6.504, 7.648], [-4.344, 6.452, 9.204], [-4.273, 10.941, 9.185], [-0.113, 6.586, 9.257], [-0.021, 10.743, 9.281], [0.044, 2.282, 9.336], [-5.264, 4.232, 10.416], [-7.747, 4.406, 10.454], [-3.575, 8.666, 10.541], [-0.923, 8.658, 10.816], [-0.005, 4.515, 10.904], [-6.044, 9.118, 11.646], [0.789, 7.664, 13.135], [-4.849, 3.178, 13.162], [-3.395, 6.198, 13.17], [-7.97, 4.653, 13.173], [-0.548, 4.5, 13.415], [-2.042, 9.023, 13.421], [-4.809, 10.491, 13.561], [-1.995, 1.831, 13.604], [-6.405, 7.443, 13.598], [-2.686, 11.228, 15.091], [-5.616, 5.329, 15.102], [1.626, 5.402, 15.098], [3.058, 8.285, 15.115], [-1.257, 6.83, 15.118], [-2.754, 3.967, 15.12], [0.18, 9.745, 15.137], [0.185, 2.443, 15.151], [-4.149, 8.27, 15.171], [-1.984, 9.02, 15.83], [-0.548, 4.647, 15.83], [-4.898, 10.462, 15.83], [-6.345, 7.561, 15.84], [-2.007, 1.763, 15.86], [0.909, 7.562, 15.922], [-3.444, 6.107, 15.927], [-7.808, 4.646, 15.933], [-4.891, 3.194, 15.946], [-4.176, 11.915, 16.79], [-5.634, 9.014, 16.795], [-1.278, 3.208, 16.799], [0.188, 6.099, 16.8], [-7.07, 6.096, 16.805], [-1.268, 10.465, 16.811], [-2.708, 7.554, 16.81], [1.63, 9.015, 16.81], [-4.175, 4.654, 16.822], [-3.442, 9.745, 17.676], [0.914, 3.927, 17.677], [-0.542, 8.286, 17.687], [-4.905, 6.824, 17.688], [2.367, 6.83, 17.686], [-1.99, 5.38, 17.694], [-3.446, 2.475, 17.701], [-0.552, 1.014, 17.702], [-6.349, 3.924, 17.713], [-2.72, 7.563, 18.592], [0.186, 6.101, 18.588], [-5.628, 9.012, 18.583], [-4.172, 4.654, 18.602], [-1.267, 3.202, 18.588], [-7.08, 6.108, 18.592], [-1.271, 10.459, 18.596], [1.636, 9.012, 18.595], [-4.176, 11.912, 18.588], [-3.447, 6.107, 19.484], [-0.538, 4.651, 19.481], [-6.356, 7.56, 19.48], [-4.898, 3.197, 19.492], [-1.997, 1.749, 19.49], [-7.81, 4.652, 19.485], [-1.998, 9.013, 19.485], [0.91, 7.557, 19.48], [-4.898, 10.462, 19.479], [-2.719, 3.928, 20.369], [0.183, 2.475, 20.364], [-5.627, 5.38, 20.367], [0.183, 9.736, 20.37], [3.088, 8.284, 20.365], [-2.721, 11.191, 20.367], [-1.267, 6.833, 20.364], [1.638, 5.381, 20.362], [-4.174, 8.285, 20.362], [-3.447, 6.107, 21.253], [-0.542, 4.654, 21.252], [-6.354, 7.56, 21.25], [-4.901, 3.199, 21.258], [-1.997, 1.748, 21.257], [-7.807, 4.652, 21.254], [-1.996, 9.011, 21.256], [0.908, 7.559, 21.253], [-4.9, 10.464, 21.252], [-4.174, 4.653, 22.145], [-1.27, 3.202, 22.143], [-7.081, 6.106, 22.14], [-1.27, 10.463, 22.149], [1.634, 9.011, 22.145], [-4.175, 11.916, 22.142], [-2.721, 7.559, 22.143], [0.182, 6.107, 22.141], [-5.627, 9.012, 22.138], [-3.449, 2.476, 23.03], [-0.545, 1.023, 23.026], [-6.35, 3.926, 23.029], [-0.545, 8.286, 23.03], [2.36, 6.833, 23.024], [-3.445, 9.736, 23.028], [-1.997, 5.382, 23.027], [0.909, 3.93, 23.022], [-4.896, 6.831, 23.023], [-4.171, 4.654, 23.915], [-1.272, 3.206, 23.912], [-7.079, 6.106, 23.905], [-1.268, 10.462, 23.924], [1.629, 9.014, 23.918], [-4.173, 11.916, 23.911], [-2.72, 7.557, 23.916], [0.175, 6.108, 23.913], [-5.623, 9.009, 23.905], [-4.9, 3.197, 24.814], [-2.002, 1.752, 24.805], [-7.806, 4.653, 24.796], [-1.995, 9.01, 24.82], [0.9, 7.557, 24.807], [-4.9, 10.464, 24.795], [-3.448, 6.106, 24.813], [-0.547, 4.658, 24.807], [-6.351, 7.558, 24.79]]}, "structure_relaxed_in_r2scan": {"lattice_angstrom": [[4.358, 8.716, 0.0], [-8.716, 4.358, 0.0], [-3.243, -0.428, 43.731]], "species": ["Ta", "Ta", "Ta", "Ta", "Ta", "Ta", "Ta", "Ta", "Ta", "B", "B", "B", "B", "B", "B", "B", "B", "B", "B", "B", "B", "B", "B", "B", "B", "B", "B", "Ta", "Ta", "Ta", "Ta", "Ta", "Ta", "Ta", "Ta", "Ta", "Ga", "Ga", "Ga", "Sb", "Sb", "Ga", "Sb", "Sb", "Sb", "Sb", "Al", "Al", "Al", "Al", "Al", "Sb", "Sb", "Sb", "Sb", "Sb", "Ga", "Ga", "Ga", "Ga", "Ga", "Sb", "Sb", "Sb", "Sb", "Sb", "Al", "Al", "Al", "Al", "Al", "Sb", "Sb", "Sb", "Sb", "Sb", "Ga", "Ga", "Ga", "Ga", "Ga", "Sb", "Sb", "Sb", "Sb", "Sb", "Al", "Al", "Al", "Al", "Al", "Sb", "Sb", "Sb", "Sb", "Sb", "Ga", "Ga", "Ga", "Ga", "Ga", "Sb", "Sb", "Sb", "Sb", "Sb", "Al", "Al", "Al", "Al", "Al", "Sb", "Sb", "Sb", "Sb", "Sb", "Ga", "Ga", "Ga", "Ga", "Ga", "Sb", "Sb", "Sb", "Sb", "Sb", "Al", "Al", "Al", "Al", "Al", "Ta", "Ta", "Ta", "Ta", "Ta", "Ta", "Ta", "Ta", "Ta", "B", "B", "B", "B", "B", "B", "B", "B", "B", "B", "B", "B", "B", "B", "B", "B", "B", "B", "Ta", "Ta", "Ta", "Ta", "Ta", "Ta", "Ta", "Ta", "Ta", "B", "B", "B", "B", "B", "B", "B", "B", "B", "B", "B", "B", "B", "B", "B", "B", "B", "B", "Ta", "Ta", "Ta", "Ta", "Ta", "Ta", "Ta", "Ta", "Ta", "B", "B", "B", "B", "B", "B", "B", "B", "B", "B", "B", "B", "B", "B", "B", "B", "B", "B", "Ta", "Ta", "Ta", "Ta", "Ta", "Ta", "Ta", "Ta", "Ta", "B", "B", "B", "B", "B", "B", "B", "B", "B", "B", "B", "B", "B", "B", "B", "B", "B", "B"], "cartesian_positions_angstrom": [[-3.579, 10.005, -17.911], [-5.046, 7.092, -17.926], [-2.134, 5.643, -17.938], [-0.673, 8.546, -17.929], [0.782, 4.188, -17.923], [-6.492, 4.211, -17.92], [2.234, 7.106, -17.908], [-3.59, 2.727, -17.901], [-0.682, 1.298, -17.908], [-1.414, 10.718, -17.01], [-2.871, 7.811, -17.016], [-4.319, 4.916, -17.008], [-4.334, 12.187, -16.985], [-1.403, 3.462, -17.002], [-7.215, 6.378, -17.001], [-5.754, 9.269, -16.968], [1.494, 9.284, -16.972], [0.072, 6.358, -17.023], [-2.123, 9.243, -16.092], [-3.607, 6.36, -16.132], [-6.489, 7.839, -16.112], [-0.666, 4.91, -16.135], [-5.02, 10.707, -16.047], [-5.064, 3.461, -16.083], [-7.942, 4.904, -16.069], [0.764, 7.826, -16.06], [-2.147, 2.025, -16.055], [-2.872, 11.415, -15.362], [-5.775, 5.639, -15.338], [-2.858, 4.239, -15.316], [0.004, 10.009, -15.28], [0.042, 2.72, -15.326], [-4.25, 8.52, -15.262], [2.923, 8.534, -15.264], [-1.402, 7.046, -15.396], [1.505, 5.686, -15.289], [-8.163, 4.762, -13.652], [-4.921, 3.517, -13.67], [-0.243, 8.144, -13.235], [-6.43, 7.88, -13.49], [-0.671, 4.876, -13.417], [-2.441, 1.635, -13.199], [-3.222, 6.544, -13.27], [-2.393, 10.033, -12.981], [2.151, 7.187, -12.798], [-6.373, 4.857, -11.737], [-2.22, 2.836, -10.912], [-2.237, 5.531, -10.726], [-2.196, 11.195, -10.541], [-6.466, 7.374, -10.549], [2.209, 5.719, -10.521], [-0.053, 2.249, -9.326], [-4.272, 2.155, -9.256], [-0.07, 6.458, -9.316], [-4.269, 6.556, -9.192], [-4.39, 10.874, -9.125], [-4.378, 4.337, -7.69], [-4.312, 8.699, -7.624], [-0.013, 0.074, -7.712], [-0.018, 4.355, -7.682], [-0.004, 8.666, -7.733], [-6.537, 4.358, -6.152], [2.179, 4.358, -6.152], [2.179, 8.716, -6.152], [-2.179, 4.358, -6.152], [-2.179, 8.716, -6.152], [-2.179, 10.896, -4.608], [-6.537, 6.537, -4.608], [2.179, 6.537, -4.608], [-2.179, 2.179, -4.608], [-2.179, 6.537, -4.608], [-4.358, 2.179, -3.064], [-4.358, 6.537, -3.064], [-4.358, 10.896, -3.064], [0.0, 2.179, -3.064], [0.0, 6.537, -3.064], [-4.358, 4.358, -1.532], [-4.358, 8.716, -1.532], [0.0, 0.0, -1.532], [0.0, 4.358, -1.532], [0.0, 8.716, -1.532], [-6.537, 4.358, 0.0], [2.179, 4.358, 0.0], [2.179, 8.716, 0.0], [-2.179, 4.358, 0.0], [-2.179, 8.716, 0.0], [-2.179, 10.896, 1.544], [-6.537, 6.537, 1.544], [2.179, 6.537, 1.544], [-2.179, 2.179, 1.544], [-2.179, 6.537, 1.544], [-4.358, 2.179, 3.088], [-4.358, 6.537, 3.088], [-4.358, 10.896, 3.088], [0.0, 2.179, 3.088], [0.0, 6.537, 3.088], [-4.358, 4.358, 4.62], [-4.358, 8.716, 4.62], [0.0, 0.0, 4.62], [0.0, 4.358, 4.62], [0.0, 8.716, 4.62], [-6.537, 4.358, 6.152], [2.179, 4.358, 6.152], [2.179, 8.716, 6.152], [-2.179, 4.358, 6.152], [-2.179, 8.716, 6.152], [-2.155, 10.894, 7.643], [-6.539, 6.578, 7.682], [2.095, 6.569, 7.75], [-2.179, 2.161, 7.758], [-2.219, 6.498, 7.674], [-4.368, 6.485, 9.243], [-4.328, 10.967, 9.175], [-0.15, 6.577, 9.324], [-0.07, 10.781, 9.315], [0.049, 2.32, 9.284], [-5.249, 4.271, 10.538], [-7.745, 4.436, 10.408], [-3.641, 8.745, 10.534], [-1.073, 8.704, 10.776], [0.008, 4.472, 10.982], [-6.041, 9.081, 11.928], [0.513, 7.908, 12.919], [-4.931, 3.228, 13.238], [-3.253, 6.08, 13.235], [-8.736, 4.885, 12.837], [-0.336, 4.387, 13.534], [-1.885, 8.947, 13.564], [-4.524, 10.427, 13.676], [-2.06, 1.814, 13.541], [-6.175, 7.144, 13.647], [-2.42, 11.038, 15.284], [-5.339, 5.181, 15.304], [1.923, 5.19, 15.208], [3.362, 8.128, 15.262], [-1.011, 6.683, 15.23], [-2.516, 3.821, 15.255], [0.406, 9.604, 15.271], [0.437, 2.253, 15.256], [-3.897, 8.093, 15.316], [-1.737, 8.85, 16.002], [-0.289, 4.478, 15.96], [-4.616, 10.287, 15.988], [-6.097, 7.385, 15.976], [-1.761, 1.599, 15.95], [1.187, 7.384, 15.986], [-3.178, 5.944, 16.068], [-7.533, 4.469, 16.027], [-4.62, 3.017, 16.101], [-3.922, 11.749, 16.945], [-5.385, 8.847, 16.933], [-1.024, 3.04, 16.908], [0.444, 5.929, 16.902], [-6.832, 5.938, 16.951], [-1.026, 10.294, 16.971], [-2.454, 7.395, 16.954], [1.88, 8.858, 16.924], [-3.918, 4.494, 16.982], [-3.188, 9.576, 17.864], [1.167, 3.77, 17.833], [-0.286, 8.117, 17.846], [-4.654, 6.678, 17.862], [2.621, 6.658, 17.852], [-1.728, 5.203, 17.853], [-3.176, 2.303, 17.872], [-0.29, 0.852, 17.844], [-6.096, 3.764, 17.888], [-2.462, 7.396, 18.738], [0.443, 5.936, 18.712], [-5.379, 8.846, 18.728], [-3.911, 4.495, 18.748], [-1.011, 3.034, 18.719], [-6.829, 5.943, 18.738], [-1.013, 10.288, 18.743], [1.893, 8.851, 18.72], [-3.919, 11.75, 18.732], [-3.19, 5.944, 19.625], [-0.284, 4.484, 19.613], [-6.111, 7.4, 19.624], [-4.635, 3.032, 19.63], [-1.731, 1.583, 19.622], [-7.56, 4.496, 19.625], [-1.738, 8.84, 19.627], [1.168, 7.392, 19.612], [-4.646, 10.296, 19.625], [-2.459, 3.765, 20.505], [0.431, 2.311, 20.506], [-5.366, 5.21, 20.512], [0.448, 9.572, 20.504], [3.342, 8.117, 20.506], [-2.471, 11.017, 20.513], [-1.002, 6.665, 20.508], [1.882, 5.218, 20.5], [-3.927, 8.117, 20.508], [-3.191, 5.94, 21.384], [-0.287, 4.491, 21.379], [-6.104, 7.395, 21.381], [-4.645, 3.029, 21.387], [-1.743, 1.584, 21.382], [-7.557, 4.488, 21.386], [-1.739, 8.847, 21.385], [1.166, 7.396, 21.382], [-4.649, 10.302, 21.386], [-3.92, 4.484, 22.286], [-1.013, 3.029, 22.286], [-6.829, 5.94, 22.283], [-1.016, 10.292, 22.288], [1.888, 8.84, 22.284], [-3.929, 11.754, 22.284], [-2.467, 7.393, 22.285], [0.437, 5.939, 22.288], [-5.375, 8.846, 22.285], [-3.199, 2.298, 23.163], [-0.299, 0.851, 23.161], [-6.1, 3.756, 23.155], [-0.288, 8.109, 23.162], [2.602, 6.651, 23.159], [-3.192, 9.576, 23.161], [-1.744, 5.207, 23.162], [1.156, 3.762, 23.156], [-4.643, 6.672, 23.159], [-3.92, 4.478, 24.038], [-1.018, 3.034, 24.042], [-6.832, 5.934, 24.037], [-1.013, 10.298, 24.052], [1.885, 8.846, 24.046], [-3.928, 11.754, 24.047], [-2.46, 7.389, 24.046], [0.432, 5.94, 24.051], [-5.372, 8.84, 24.044], [-4.652, 3.034, 24.937], [-1.752, 1.582, 24.936], [-7.56, 4.48, 24.931], [-1.743, 8.846, 24.95], [1.16, 7.394, 24.947], [-4.645, 10.297, 24.938], [-3.194, 5.94, 24.926], [-0.288, 4.488, 24.948], [-6.105, 7.397, 24.927]]}}], "notes_on_the_results": {"notes": ["in cell 1 the two interfaces together are rich in the semiconductor's anions, as the search could choose among a face's endings and add atoms; a real contact with fewer to draw on could have another barrier", "the search could add or remove atoms at the chemical potentials given, as if from a reservoir, and the interface energy includes what that gained; had the two crystals been their only source, with pure elements left over or the alloy's proportions shifted, the same cells would give 2.39 J/m², or less if those elements reacted in turn", "along (001) this ordered alloy is a stack of pure planes, and the search tried only three of each face's four endings, so which parent compound's layer meets the contact, and a surplus of up to a plane, may come from that limit or from only a slight preference"]}, "run_times": ["structure search with the learned potential PET-MAD, 4 runs (84 to 242 atoms): 394 to 1,101 s each on 16 vCPUs (Intel Xeon).", "r²SCAN relaxation in our DFT code (242 atoms): 484 s on 16 vCPUs (AMD EPYC).", "r²SCAN single point in our DFT code (242 atoms): 651 s on 60 vCPUs (Intel Xeon).", "r²SCAN relaxation in our DFT code (239 atoms): 953 s on 60 vCPUs (Intel Xeon).", "r²SCAN single point in our DFT code (239 atoms): 683 s on 60 vCPUs (Intel Xeon)."]}